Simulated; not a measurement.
{"formula": "RbNdSnBr6", "space_group": "P312", "property": "relaxed structure and formation energy", "method": {"name": "r²SCAN+rVV10", "program": "our DFT code"}, "notes": ["A learned potential took the relaxation's first steps, and DFT finished it. No distortion of lower symmetry was looked for, except any that an order of spins or orbitals brings, so the crystal may be unstable against one.", "The values with spin–orbit coupling rest on a further run, with no atom moved. All the others leave it out.", "The hull is built from a list of measured and predicted phases of these elements, in the same method. Most of those were relaxed by a learned potential and then loosely by DFT, which in a few left the potential's cell as it was.", "Our list of phases has no other structure of this formula, so none was compared.", "Nd is calculated as trivalent, with its 4f electrons held in the core, so their moment and levels are left out. Its PAW file is pslibrary's, regenerated with an added f projector that was set by agreement with VASP.", "Holding 4f in the core leaves false steps in formation energy from one lanthanide to the next. The energy above the hull mostly cancels these steps. A frozen 4f shell overstates the lanthanides' contraction. In our r²SCAN tests against measured cells, insulators' volumes were typically 2% too large with Pr or Nd and 1 to 2% too small with Dy to Tm, against 0.5% too large with Y, La or Lu.", "The gap in r²SCAN+rVV10 is usually too narrow, but the 4f levels that are left out, above all Pr's and Tb's, can really lie inside a wide gap, and make the real one narrower still.", "With spin–orbit coupling a gap in r²SCAN+rVV10 is usually too narrow, so it needn't be nearer the real one than the gap without.", "Its values with spin–orbit coupling are our DFT code's without it, plus the changes that VASP finds in r²SCAN, since our DFT code can't add it with our PAW files that hold 4f electrons in the core."], "structure": {"cell": {"a": 7.636, "c": 6.969}, "sites": [["Rb", "1a", 0, 0, 0], ["Nd", "1d", "1/3", "2/3", 0.5], ["Sn", "1f", "2/3", "1/3", 0.5], ["Br", "6l", 0.0071, 0.3774, 0.2598]], "relaxed_in": "r²SCAN+rVV10", "before_relaxation": {"source": "a calculated one from the Alexandria database", "space_group": "P312", "cell": {"a": 7.72, "c": 7.488}, "sites": [["Rb", "1a", 0, 0, 0], ["Nd", "1d", "1/3", "2/3", 0.5], ["Sn", "1f", "2/3", "1/3", 0.5], ["Br", "6l", 0.0089, 0.376, 0.2762]]}}, "values": {"formation_energy_eV_per_atom": -1.654, "energy_above_hull_meV_per_atom": 64, "band_gap_eV": 3.58, "gap_is_direct": true, "least_direct_gap_eV": 3.58, "density_g_per_cm3": 3.91, "volume_Å3_per_atom": 39.11, "magnetic_order_without_4f_moments": "none", "formation_energy_with_spin_orbit_eV_per_atom": -1.646, "band_gap_with_spin_orbit_eV": 3.41, "least_direct_gap_with_spin_orbit_eV": 3.41, "dimensions_of_bonding": 3, "is_polar": false, "nearest_neighbours_Å": {"Nd–Br": 2.9, "Sn–Br": 2.97, "Rb–Br": 3.38}, "neighbours": {"Rb": "6 Br at 3.38 Å [RbBr₆ octahedron, angles 85 to 94°]", "Nd": "6 Br at 2.90 Å [NdBr₆ octahedron, angles 84 to 97°]", "Sn": "6 Br at 2.97 Å [SnBr₆ octahedron, angles 81 to 97°]", "Br": "1 Nd at 2.90 Å, 1 Sn at 2.97 Å and 1 Rb at 3.38 Å"}, "lowest_mixture_of_other_formulas": [{"formula": "RbSn2Br5", "space_group": "I4/mcm", "share_of_atoms": 0.444, "formation_energy_eV_per_atom": -1.161, "structure_is_from": "the Materials Project"}, {"formula": "NdBr3", "space_group": "Cmcm", "share_of_atoms": 0.333, "formation_energy_eV_per_atom": -2.178, "structure_is_from": "the Materials Project"}, {"formula": "Rb2NdBr5", "space_group": "Pnma", "share_of_atoms": 0.222, "formation_energy_eV_per_atom": -2.142, "structure_is_from": "the Materials Project"}], "energy_above_that_mixture_meV_per_atom": 64}, "notes_on_the_results": {"notes": ["Through its 6 Br, Nd shares edges with 3 Sn. Through its 6 Br, Sn shares edges with 3 Nd. That count leaves out Rb.", "The formation energy is relative to bcc Rb, double hcp Nd, grey Sn and solid Br₂.", "No moments survive from a start with parallel spins.", "The band gap is direct, at a point near k = (0.67, −0.33, 0.22). Here k is in the reciprocal axes of the conventional cell.", "In VASP's r²SCAN, the gap with spin–orbit coupling is 3.45 eV, against 3.63 eV without it. Its band edges weren't searched for again with spin–orbit coupling, so its gap with that may be too wide."], "on_the_method": {"known_error": "On compounds with a large volume per atom in our tests, it missed measured formation enthalpies by 0.06 eV per atom and volumes by 1.7% on average. Its competing phases and elements may have used any of our builds. Put on one zero, their energies agreed within 0.13 meV per atom in nine of ten, but about one magnetic run in fifty ended in another state."}}, "run_times": {"relaxation_and_ground_state": ["The learned potential PET-OMat, first guess at the structure, which DFT may not use (9 atoms): 7 s on 4 vCPUs (Intel Xeon).", "Our DFT code, r²SCAN+rVV10 single point (9 atoms, 3×3×3 k-mesh, spin-polarised): 20 s on 4 vCPUs (Intel Xeon).", "Our DFT code, r²SCAN+rVV10 relaxation, 2 runs (9 atoms): 18 s (36 k-points, 2 steps) and 30 s (3×3×3 k-mesh, 7 steps) on 4 vCPUs (Intel Xeon).", "Our DFT code, r²SCAN+rVV10 relaxation (9 atoms, 150 k-points, 2 steps): 13 s on 16 vCPUs (Intel Xeon).", "Our DFT code, r²SCAN+rVV10 single point with band energies, 2 runs (9 atoms, 36 k-points): 14 s (bands at 8 k-points) and 27 s (bands at 39 k-points) on 4 vCPUs (Intel Xeon)."]}}